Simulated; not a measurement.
{"formula": "FeOCl", "space_group": "Pmmn", "property": "the elastic constants, and the bulk, shear and Young's moduli", "method": {"name": "small strains, starting from the crystal as relaxed in revPBE+D3", "program": "our DFT code", "run_in": "revPBE+D3", "as_run": ["Our DFT code strained the relaxed crystal, in revPBE+D3."], "in_general": "The cell is strained slightly along each independent direction, its atoms are relaxed, and the elastic constants are read from the stresses, in the ground state's own method and magnetic order. The moduli are Hill's means for a dense polycrystal at 0 K. They say how a perfect crystal gives at first, and nothing of when it yields or breaks. Our DFT code, VASP or ABINIT gives the forces and stresses, and our own scripts fit the constants to them. Outside our DFT code they also relax the atoms, and they correct VASP's stress for its cutoff."}, "notes": ["Our DFT code strained the relaxed crystal, in revPBE+D3."], "caution": "Some of these results are doubtful; see the notes after them.", "values": {"bulk_modulus_in_GPa": null, "shear_modulus_in_GPa": null, "Young's_modulus_in_GPa": null}, "structure": {"origin_choice": 2, "cell": {"a": 3.368, "b": 3.679, "c": 7.904}, "sites": [["Fe", "2a", 0.25, 0.25, 0.121], ["O", "2b", 0.25, 0.75, 0.0525], ["Cl", "2b", 0.25, 0.75, 0.6698]], "relaxed_in": "revPBE+D3", "starting_structure": "a measured one from the Crystallography Open Database"}, "notes_on_the_results": {"notes": ["Stiffness: a strain of about 1% moves atoms by up to 0.04 Å, which gains up to 96 meV per atom, so the crystal is unstable or nearly so, and there are no reliable elastic constants.", "A linear fit to the stresses all the same gives, in GPa, C₁₁ = 84.0, C₁₂ = 94.3, C₁₃ = 24.0, C₂₂ = 135, C₂₃ = 11.5, C₃₃ = 29.2, C₄₄ = 12.6, C₅₅ = 14.4, C₆₆ = 45.8 (atoms relaxed under strains of about 1%, x along a and y in the plane of a and b, averaged over magnetic domains). Hill's mean of those gives a bulk modulus of 40.0 GPa and a shear modulus of 15.3 GPa. These numbers may be far off, and don't count as results."], "on_the_method": {"caveats": ["D3's coefficients change steeply with this crystal's size, which may have given it a false cell, energy, modulus or magnetic order."]}}, "run_times": {"this_calculation": ["Our DFT code, revPBE+D3 relaxation in a fixed cell for the elastic constants, 9 runs (12 atoms, 1,152 k-points, spin-polarised): from 19 s (1 step) to 9.0 min (15 steps) on 16 vCPUs, summing to 24 min.", "Our DFT code, revPBE+D3 single point for the elastic constants (12 atoms, 1,152 k-points, spin-polarised): 34 s on 16 vCPUs (AMD EPYC).", "Together these used 6.5 vCPU-hours."]}}